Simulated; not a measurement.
{"formula": "Zr6CoAs2", "space_group": "P-62m", "property": "orbital make-up of the electronic states", "method": {"name": "r²SCAN, with Löwdin's projections of the states", "program": "our DFT code", "known_error": "In our tests on 61 crystals, our DFT code and VASP agreed within 0.05 eV on a centre and 1 point on a share nine times in ten, but another choice of orbitals often changes a share by 10 to 60% of itself, and typically moves a centre by 0.1 eV, or by 0.3 for an early metal's d and 0.7 for a metal's p."}, "notes": ["Our DFT code projects the states on free atoms' orbitals, made orthogonal by Löwdin's method, and our own script averages over energy, so counts and shares are approximate.", "A shell's centre is the mean energy of the middle 80% of its filled states, over all its element's atoms, and its marks are the means around their 10% and 90% points. Its count includes its share of the bonds, so a formally empty shell has one too.", "Energies are from the Fermi level, and states are counted down to −12 eV, or −17 for Zr 4d, As 4s and As 4p. A shell may have gaps between its marks, so its centre is a mean and needn't be a level. Weight in a distant band can pull a mark far out, and the centre too.", "Densities of states are of both spins, and are converged to about 5%, except beside narrow peaks and in dips. Those at the Fermi level are averaged over about 0.1 eV, so beside a steep edge they take in its tail.", "The rest of the states lies in shells that aren't named, such as most elements' outer s, or in no orbital, as between the atoms. Most metals' empty p shells aren't projected on, so their neighbours' counts and shares take in part of that weight.", "The remaining notes are on the crystal's structure and ground state.", "r²SCAN puts the magnetic metals Cr, Fe and Co too low in energy beside many of their compounds, so one that has been made can seem unstable, most of all where that element is among its competing phases."], "structure": {"cell": {"a": 7.508, "c": 3.568}, "sites": [["Zr", "3f", 0.4137, 0, 0], ["Zr", "3g", 0.7538, 0, 0.5], ["Co", "1a", 0, 0, 0], ["As", "2d", "1/3", "2/3", 0.5]], "relaxed_in": "r²SCAN", "starting_structure": "a calculated one from the Materials Project"}, "values": {"filled_shells": {"Zr 4d": {"electrons_per_atom": 3.1, "centre_eV": -1.77, "lower_mark_eV": -4.5, "upper_mark_eV": -0.3}, "Co 3d": {"electrons_per_atom": 7.8, "centre_eV": -2.01, "lower_mark_eV": -2.6, "upper_mark_eV": -0.7}, "As 4s": {"electrons_per_atom": 1.5, "centre_eV": -11.63, "lower_mark_eV": -12.1, "upper_mark_eV": -9.8}, "As 4p": {"electrons_per_atom": 3.8, "centre_eV": -3.8, "lower_mark_eV": -5.1, "upper_mark_eV": -1.7}}, "states_at_the_fermi_level_per_eV_per_atom": 0.78, "mean_states_per_eV_per_atom_in_ranges_from_the_fermi_level": {"−1.5 to 0 eV": 0.98, "−0.3 to 0 eV": 1.0, "0 to 0.3 eV": 0.68, "0 to 1.5 eV": 0.64}, "shares_at_the_fermi_level_percent": {"Zr 4d": 76, "Co 3d": 10, "As 4p": 2, "the rest": 12}, "states_at_the_fermi_level_per_eV_per_atom_of_its_element": {"Zr 4d": 0.88, "Co 3d": 0.7, "As 4s": 0.009, "As 4p": 0.072}}, "ground_state": {"method": "r²SCAN", "program": "our DFT code", "energy_above_hull_meV_per_atom": 11, "magnetic_order": "none"}, "notes_on_the_results": {"notes": ["Within 1.5 eV of the Fermi level the density of states, per eV and atom and averaged over about 0.1 eV, is highest (1.30) at −0.75 eV. It stays above half of that from −1.33 to +0.18 eV. Within 1.5 eV of the Fermi level it is lowest (0.47) at +0.65 eV."]}, "run_times": {"this_property": ["Our DFT code, r²SCAN single point with density of states (9 atoms, 360 k-points, 1,800-point k-mesh for the density of states): 15 s on 16 vCPUs (AMD EPYC)."]}}